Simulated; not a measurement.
{"formula": "C10H16N2O7", "space_group": "P1", "property": "point defect", "of": {"defect": "H vacancy", "site": ["H", "1a", 0.666, 0.7144, 0.4807]}, "method": {"name": "HSE06 supercell at one k-point, with the atoms held where r²SCAN+rVV10 left them after a search in PBEsol, and corrected for its size", "program": "VASP 6.6.1, with our DFT code for the band gap and the permittivities, and pydefect 0.10.1 for the correction"}, "notes": ["The remaining notes are on the crystal's structure and ground state.", "The gap in r²SCAN+rVV10 is typically 20 to 30% too narrow, by our tests."], "caution": "Some of these results are doubtful; see the notes after them.", "structure": {"cell": {"a": 7.121, "b": 9.781, "c": 10.53, "alpha": 117.76, "beta": 105.8, "gamma": 91.56}, "sites": [["C", "1a", 0, 0, 0], ["C", "1a", 0.0159, 0.8305, 0.9288], ["C", "1a", 0.0581, 0.7562, 0.0138], ["C", "1a", 0.0772, 0.5965, 0.9465], ["C", "1a", 0.0929, 0.0966, 0.6962], ["C", "1a", 0.1094, 0.0901, 0.5514], ["C", "1a", 0.2425, 0.3869, 0.3427], ["C", "1a", 0.3213, 0.0815, 0.5442], ["C", "1a", 0.4543, 0.375, 0.3407], ["C", "1a", 0.5173, 0.7413, 0.8248], ["C", "1a", 0.5323, 0.5092, 0.3223], ["C", "1a", 0.5361, 0.8186, 0.9799], ["C", "1a", 0.5779, 0.5099, 0.838], ["C", "1a", 0.5749, 0.741, 0.0622], ["C", "1a", 0.5966, 0.5819, 0.9882], ["C", "1a", 0.5931, 0.8211, 0.2261], ["C", "1a", 0.7423, 0.502, 0.3132], ["C", "1a", 0.879, 0.0999, 0.6952], ["C", "1a", 0.9891, 0.7441, 0.7718], ["C", "1a", 1.0081, 0.5901, 0.7091], ["H", "1a", 0.0155, -0.019, 0.4539], ["H", "1a", 0.0652, 0.404, 0.7414], ["H", "1a", 0.0209, 0.0503, 0.1205], ["H", "1a", 0.0459, 0.6808, 0.3565], ["H", "1a", 0.0776, 0.8169, 0.134], ["H", "1a", 0.1199, 0.4035, 0.9687], ["H", "1a", 0.127, 0.5789, 0.136], ["H", "1a", 0.1332, 0.2622, 0.5088], ["H", "1a", 0.1104, 0.0678, 0.9865], ["H", "1a", 0.1321, -0.0119, 0.6944], ["H", "1a", 0.2542, 0.7736, 0.3999], ["H", "1a", 0.3481, 0.208, 0.8574], ["H", "1a", 0.4352, 0.4955, 0.2146], ["H", "1a", 0.4512, 0.2646, 0.2403], ["H", "1a", 0.4717, 0.7511, 0.6291], ["H", "1a", 0.4826, 0.9278, 0.7897], ["H", "1a", 0.4656, 0.7736, 0.2419], ["H", "1a", 0.5291, 0.529, 0.6467], ["H", "1a", 0.5196, 0.9407, 0.0323], ["H", "1a", 0.5315, 0.2951, 0.4818], ["H", "1a", 0.5947, 0.3893, 0.7734], ["H", "1a", 0.6002, 0.9476, 0.2741], ["H", "1a", 0.6048, 0.984, 0.5823], ["H", "1a", 0.6304, 0.5171, 0.0489], ["H", "1a", 0.631, 0.2381, 0.0248], ["H", "1a", 0.666, 0.7144, 0.4807], ["H", "1a", 0.6528, 0.1822, 0.8651], ["H", "1a", 0.7247, 0.7992, 0.2912], ["H", "1a", 0.8552, 0.0167, 0.9452], ["H", "1a", 0.9533, 0.7968, 0.6999], ["H", "1a", 0.9789, 0.372, 0.2165], ["H", "1a", 0.9918, 0.5168, 0.5908], ["O", "1a", 0.0448, 0.2229, 0.5457], ["O", "1a", 0.1214, 0.3598, 0.2119], ["O", "1a", 0.1302, 0.722, 0.3175], ["O", "1a", 0.1968, 0.4202, 0.4559], ["O", "1a", 0.2141, 0.2314, 0.8262], ["O", "1a", 0.3911, 0.1662, 0.5035], ["O", "1a", 0.4067, 0.9844, 0.5772], ["O", "1a", 0.5313, 0.6558, 0.4442], ["O", "1a", 0.5659, 0.1646, 0.9163], ["O", "1a", 0.5796, 0.3855, 0.4749], ["O", "1a", 0.7561, 0.972, 0.5874], ["O", "1a", 0.7681, 0.3782, 0.2075], ["O", "1a", 0.8315, 0.214, 0.7888], ["O", "1a", 0.8702, 0.621, 0.4085], ["N", "1a", 0.0517, 0.5199, 0.7955], ["N", "1a", 0.1205, 0.5208, 0.0244], ["N", "1a", 0.4796, 0.8103, 0.7398], ["N", "1a", 0.5388, 0.5887, 0.7597]], "relaxed_in": "r²SCAN+rVV10", "starting_structure": "a measured one from the Crystallography Open Database"}, "values": {"host_band_gap_eV": 4.14, "stable_charges": [1, -1], "transition_levels": [{"charges": "+1/-1", "above_valence_band_eV": 1.48, "below_conduction_band_eV": 2.66}]}, "ground_state": {"method": "r²SCAN+rVV10", "program": "our DFT code", "energy_above_hull_meV_per_atom": 149, "magnetic_order": "none"}, "notes_on_the_results": {"notes": ["Charges from +3 to −1 were calculated, in a supercell of 140 atoms whose images lie 10.5 Å apart. There, at one mean-value k-point, away from Γ, VASP relaxed ten defect structures with PBEsol, and then, with r²SCAN+rVV10, the best at each charge that the defect held. A relaxation stops, often at its first step in the second functional, once it is predicted to gain under 4 meV more in the first or 8 meV in the second, and that gain is counted. One that runs out of steps may have up to 50 meV left. The size correction (after Kumagai and Oba) uses a static permittivity of 3.9 to 4.3 by axis. Of two sites it is on the one that is lowest at a charge of +1, by 2.00 eV in PBEsol. Its other charges were started only there, and on another site its levels may differ. Of the 32 sites that H has, only three were calculated.", "VASP then ran HSE06 on three of the defect's structures and on the perfect cell, with the atoms held. Those are the states that were stable in r²SCAN or might become so, and the hybrid hasn't tested any other charge. The valence-band top is the perfect cell's highest level, moved by r²SCAN's step from its k-point to the true top, and the gap of 4.1 eV is HSE06's by our DFT code.", "As the Fermi level rises through the gap, the defect's charge goes from +1 to −1. (+1/−1) lies 1.48 eV above the valence-band top and 2.66 eV below the conduction-band bottom. It takes more than one electron at once (negative U), and there the charge 0 lies 0.13 eV higher.", "Counting from the valence-band top, the study from r²SCAN+rVV10's energies, in the same gap, has (+1/−1) at 1.44 eV.", "At a charge of +1, its nearest O (at first 0.98 Å away) moves by under 0.05 Å on average. At a charge of −1, its nearest O (at first 0.98 Å away) moves about 0.3 Å outwards.", "At a charge of −1, HSE06 leaves a force of 0.9 eV/Å, net of any in the perfect cell, on an atom, so that state might gain up to some tenths of an eV by relaxing.", "It didn't settle on every site, so a lower one may have been missed.", "HSE06 often makes so wide a gap too narrow, by a few tenths of an eV or, in the widest, by over 2 eV, so levels may lie further from one edge or both than is given, and one just inside the true gap may be missed."], "on_the_method": {"known_error": "This sort of defect wasn't checked systematically, but donors' levels deeper than 0.1 eV were 0.3 eV from measured ones on average, and anion vacancies' 0.5 eV."}}, "run_times": {"this_property": ["Our DFT code, r²SCAN single point, 2 runs (70 atoms): 18 s (24 k-points) and 50 s (80 k-points) on 16 vCPUs (AMD EPYC).", "Our DFT code, r²SCAN single point with band energies, 2 runs (70 atoms, 24 k-points): 24 s (bands at 15 k-points) and 52 s (bands at 76 k-points) on 16 vCPUs (AMD EPYC).", "Our DFT code, HSE06 single point with band energies (70 atoms, 12 k-points, bands at 2 k-points): 5.4 min on 32 vCPUs (Intel Xeon).", "Our DFT code, r²SCAN single point with band energies (70 atoms, 36 k-points, bands at 4 k-points): 46 s on 16 vCPUs (Intel Xeon).", "Our DFT code, r²SCAN DFPT Γ-point phonons, permittivity and Born charges with their ground state (70 atoms, 24 k-points, further k-points of its own for the field's response): 13 min on 16 vCPUs (Intel Xeon).", "pydefect, finite-size charge corrections, 10 runs: 2 to 4 s each on 4 vCPUs, summing to 25 s.", "Its runs, timed or not, include those on the perfect crystal, and the semilocal search for the defect's structures."]}}